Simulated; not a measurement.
{"formula": "CuN4O10", "space_group": "P2_1/m", "property": "relaxed structure and formation energy", "method": {"name": "r²SCAN+U+rVV10 (U = 3 eV on Cu)", "program": "dft", "known_error": "On oxides, oxysalts and halides of mono- and divalent Cu in our tests, each left out of the fit of its elements' energies, it missed measured formation enthalpies by 0.02 eV per atom on average. Its competing phases and elements may have used any of our builds. Put on one zero, their energies agreed within 0.13 meV per atom in nine of ten, but about one magnetic run in fifty ended in another state."}, "notes": ["The hull is built from a list of measured and predicted phases of these elements, in the same method. Most of those were relaxed by a learned potential and then loosely by DFT, which in a few left the potential's cell as it was.", "The energies of the metals with a U, and of O₂, F₂ and Cl₂, each have a shift that is fitted to measured formation enthalpies.", "A label such as N1 counts that element's sites, in the structure's order.", "The formation energy is relative to Cu's fitted energy, N₂ molecules and O₂'s fitted energy.", "Our list of phases has no other structure of this formula, so none was compared.", "In our tests on ten oxides and oxychlorides of divalent Cu, the gap in r²SCAN with a U missed measured ones by 0.4 eV on average, and was from 1.0 too narrow to 0.4 too wide.", "r²SCAN+U+rVV10 can choose the wrong magnetic order, or give one to a crystal that really has none."], "caution": "Some of these results are doubtful; see the notes after them.", "values": {"formation_energy_eV_per_atom": -0.363, "energy_above_hull_meV_per_atom": 17, "band_gap_eV": 2.12, "gap_is_direct": false, "least_direct_gap_eV": 2.15, "density_g_per_cm3": 2.69, "volume_Å3_per_atom": 11.5, "magnetic_order": "antiferromagnetic", "kind_of_order_is_decided_in_this_method": true, "net_moment_μB_per_formula_unit": 0.0, "dimensions_of_bonding": 2, "is_polar": false, "nearest_neighbours_Å": {"N–O": 1.09, "Cu–O": 1.96}, "neighbours": {"Cu": "6 O (2 at 1.96, 2 at 1.97 and 2 at 2.47 Å) [CuO₆ octahedron, uneven bonds, angles 73 to 107°; 2 more O at 2.94 Å]", "N1 and N3": "3 O at 1.21 to 1.28 Å", "N2": "1 O at 1.09 Å", "O1 and O2": "1 N at 1.09 to 1.21 Å", "O3 and O4": "1 N at 1.27 to 1.28 Å and 1 Cu at 1.96 to 1.97 Å (N–O–Cu 119 to 121°)", "O5": "1 N at 1.23 Å and 1 Cu at 2.47 Å (N–O–Cu 129°)", "O6": "1 N at 1.24 Å"}, "lowest_mixture_of_other_formulas": [{"formula": "Cu(NO3)2", "space_group": "Pmn2_1", "share_of_atoms": 0.6, "formation_energy_eV_per_atom": -0.455, "structure_is_from": "the Materials Project"}, {"formula": "N2O4", "space_group": "Im-3", "share_of_atoms": 0.4, "formation_energy_eV_per_atom": -0.268, "structure_is_from": "the Materials Project"}], "energy_above_that_mixture_meV_per_atom": 17}, "structure": {"cell": {"a": 4.619, "b": 11.009, "c": 6.884, "beta": 99.67}, "sites": [["Cu", "2a", 0, 0, 0], ["N", "2e", 0.1387, 0.25, 0.0655], ["N", "2e", 0.658, 0.25, 0.4279], ["N", "4f", 0.4889, 0.5607, 0.2855], ["O", "2e", 0.2645, 0.25, 0.9241], ["O", "2e", 0.881, 0.25, 0.5096], ["O", "4f", 0.0684, 0.1534, 0.1473], ["O", "4f", 0.2231, 0.5916, 0.2188], ["O", "4f", 0.3886, 0.519, 0.795], ["O", "4f", 0.386, 0.1144, 0.5648]], "relaxed_in": "r²SCAN+U+rVV10 (U = 3 eV on Cu)", "before_relaxation": {"source": "a calculated one from the Open Quantum Materials Database", "space_group": "P2_1/m", "cell": {"a": 4.485, "b": 10.856, "c": 6.757, "beta": 100.06}, "sites": [["Cu", "2a", 0, 0, 0], ["N", "2e", 0.153, 0.25, 0.0724], ["N", "2e", 0.6727, 0.25, 0.4224], ["N", "4f", 0.4902, 0.5636, 0.2917], ["O", "2e", 0.2932, 0.25, 0.9315], ["O", "2e", 0.9012, 0.25, 0.5207], ["O", "4f", 0.0732, 0.1519, 0.1548], ["O", "4f", 0.2164, 0.5975, 0.2191], ["O", "4f", 0.382, 0.5182, 0.7894], ["O", "4f", 0.3832, 0.1171, 0.5505]]}}, "notes_on_the_results": {"notes": ["DFT reaches this structure both by itself and after a learned potential has taken the relaxation's first steps. No distortion of lower symmetry was looked for, except any that an order of spins or orbitals brings, so the crystal may be unstable against one.", "Through its 6 O, Cu shares corners with 6 N. Through their 3 O, N1 and N3 each share corners with 2 Cu. Through its 1 O, N2 shares no corner.", "The strongest bonds, judged by their lengths, form layers and separate NO groups, and the shortest contact between those is N–O at 2.26 Å.", "Occupations of the d shells' natural orbitals, out of 1 for each spin, with U = 3 eV on Cu: Cu, majority 1.00, 0.99 × 4 and minority 1.00, 0.99 × 2, 0.98, 0.33.", "The electrons with a U may settle in several states, and this is the lowest that a search found in this cell.", "The band gap is indirect, from the zone-boundary point k = (0.5, 0.5, −0.5) to the zone-boundary point k = (0, 0.5, 0.5). The least direct gap lies at the zone-boundary point k = (0.5, 0.5, 0). Here k is in the reciprocal axes of the conventional cell."]}, "run_times": {"relaxation_and_ground_state": ["The learned potential PET-MAD, first guess at the structure, which DFT may not use (30 atoms): 14 s on 4 vCPUs (Intel Xeon).", "r²SCAN+U+rVV10 single point, 22 runs (spin-polarised): from 7 s (30 atoms, 16 k-points, light settings) to 29 s (60 atoms, 12 k-points, light settings) on 16 vCPUs (Intel Xeon), summing to 6.3 min.", "r²SCAN+U+rVV10 single point (30 atoms, 24 k-points, light settings): 14 s on 4 vCPUs (Intel Xeon).", "r²SCAN+U+rVV10 search for the lowest filling of the orbitals, 3 runs (30 atoms, spin-polarised, light settings): from 46 s (6 k-points) to 54 s (8 k-points) on 4 vCPUs (Intel Xeon), summing to 2.5 min.", "r²SCAN+U+rVV10 relaxation, 4 runs (30 atoms, spin-polarised): from 28 s (24 k-points, 8 steps) to 67 s (120 k-points, 2 steps) on 16 vCPUs (Intel Xeon), summing to 3.1 min.", "r²SCAN+U+rVV10 single point with band energies, 2 runs (30 atoms, 120 k-points, spin-polarised): 50 s (bands at 80 k-points) and 67 s (bands at 139 k-points) on 16 vCPUs (Intel Xeon).", "Together these used 3.2 vCPU-hours."]}}